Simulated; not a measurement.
{"formula": "AgMg2F5", "space_group": "Cmcm", "property": "infrared spectrum", "method": {"name": "r²SCAN, from the harmonic vibrations at Γ and the Born charges", "program": "dft", "known_error": "In our tests of r²SCAN on 200 measured infrared and Raman lines of 41 crystals, half of the frequencies were within 1.6% and nine in ten within 7%, soft ones worst, but no intensity was compared with a measurement."}, "notes": ["By symmetry, the optical modes are 8Ag + 5B1g + 3B2g + 8B3g, seen in Raman spectra alone; 7B1u + 7B2u + 4B3u, seen in infrared spectra alone; and 3Au, seen in neither.", "Only a few kinds of bond are examined in naming a mode's motion, so it may also stretch others.", "The lines are at their harmonic, transverse frequencies. Stability away from Γ wasn't calculated. Intensities are areas, averaged over directions and for a mole of the formula as it's written. A relative one has the largest as 100, and is null where symmetry forbids the line. Brackets give the direction of the field that is absorbed. Only the main shares of the kinetic energy are given.", "The remaining notes are on the crystal's structure and ground state.", "r²SCAN puts Cu's and Ag's filled d levels too high, so such a compound's gap is typically 1 to 2 eV too narrow, and can close."], "caution": "Some of these results are doubtful; see the notes after them.", "values": {"infrared_active_lines": 18, "strongest_line_cm-1": 448, "its_intensity_km_per_mol": 383, "total_intensity_km_per_mol": 1973, "highest_polar_longitudinal_frequency_cm-1": 579, "lines": [{"frequency_cm-1": 62, "symmetry": "B1g", "relative_intensity": null, "raman_active": true, "kinetic_energy": "Ag 81%, F 19%"}, {"frequency_cm-1": 64, "symmetry": "Ag", "relative_intensity": null, "raman_active": true, "kinetic_energy": "Ag 97%"}, {"frequency_cm-1": 70, "symmetry": "B1u (∥ c)", "relative_intensity": 2, "raman_active": false, "kinetic_energy": "F 63%, Mg 30%"}, {"frequency_cm-1": 90, "symmetry": "Au", "relative_intensity": null, "raman_active": false, "kinetic_energy": "F 60%, Mg 40%"}, {"frequency_cm-1": 92, "symmetry": "B2u (∥ b)", "relative_intensity": 5, "raman_active": false, "kinetic_energy": "Ag 55%, F 32%"}, {"frequency_cm-1": 92, "symmetry": "B3g", "relative_intensity": null, "raman_active": true, "kinetic_energy": "Ag 97%"}, {"frequency_cm-1": 109, "symmetry": "B3u (∥ a)", "relative_intensity": 2, "raman_active": false, "kinetic_energy": "F 44%, Ag 42%"}, {"frequency_cm-1": 116, "symmetry": "B1u (∥ c)", "relative_intensity": 8, "raman_active": false, "kinetic_energy": "Ag 48%, F 38%"}, {"frequency_cm-1": 145, "symmetry": "B1g", "relative_intensity": null, "raman_active": true, "kinetic_energy": "F 93%"}, {"frequency_cm-1": 152, "symmetry": "B2g", "relative_intensity": null, "raman_active": true, "kinetic_energy": "F 99%"}, {"frequency_cm-1": 153, "symmetry": "B3g", "relative_intensity": null, "raman_active": true, "kinetic_energy": "F 88%"}, {"frequency_cm-1": 172, "symmetry": "Ag", "relative_intensity": null, "raman_active": true, "kinetic_energy": "F 98%"}, {"frequency_cm-1": 183, "symmetry": "B2u (∥ b)", "relative_intensity": 3, "raman_active": false, "kinetic_energy": "F 74%, Mg 26%"}, {"frequency_cm-1": 186, "symmetry": "B3u (∥ a)", "relative_intensity": 4, "raman_active": false, "kinetic_energy": "F 73%, Mg 19%"}, {"frequency_cm-1": 226, "symmetry": "Ag", "relative_intensity": null, "raman_active": true, "kinetic_energy": "F 94%"}, {"frequency_cm-1": 232, "symmetry": "Au", "relative_intensity": null, "raman_active": false, "kinetic_energy": "F 79%, Mg 21%"}, {"frequency_cm-1": 232, "symmetry": "B3g", "relative_intensity": null, "raman_active": true, "kinetic_energy": "F 51%, Mg 48%"}, {"frequency_cm-1": 238, "symmetry": "B1u (∥ c)", "relative_intensity": 0, "raman_active": false, "kinetic_energy": "F 97%"}, {"frequency_cm-1": 242, "symmetry": "B2u (∥ b)", "relative_intensity": 1, "raman_active": false, "kinetic_energy": "F 98%"}, {"frequency_cm-1": 246, "symmetry": "B1g", "relative_intensity": null, "raman_active": true, "kinetic_energy": "F 76%"}, {"frequency_cm-1": 258, "symmetry": "B2g", "relative_intensity": null, "raman_active": true, "kinetic_energy": "Mg 79%, F 21%"}, {"frequency_cm-1": 267, "symmetry": "B1g", "relative_intensity": null, "raman_active": true, "kinetic_energy": "Mg 66%, F 32%"}, {"frequency_cm-1": 278, "symmetry": "B2u (∥ b)", "relative_intensity": 4, "raman_active": false, "kinetic_energy": "F 95%"}, {"frequency_cm-1": 281, "symmetry": "B1u (∥ c)", "relative_intensity": 9, "raman_active": false, "kinetic_energy": "F 75%, Mg 25%"}, {"frequency_cm-1": 286, "symmetry": "B3u (∥ a)", "relative_intensity": 64, "raman_active": false, "kinetic_energy": "F 83%"}, {"frequency_cm-1": 288, "symmetry": "B3g", "relative_intensity": null, "raman_active": true, "kinetic_energy": "F 86%", "motion": "stretches Mg–F"}, {"frequency_cm-1": 292, "symmetry": "Ag", "relative_intensity": null, "raman_active": true, "kinetic_energy": "F 77%, Mg 23%"}, {"frequency_cm-1": 327, "symmetry": "B2u (∥ b)", "relative_intensity": 81, "raman_active": false, "kinetic_energy": "F 65%, Mg 35%"}, {"frequency_cm-1": 339, "symmetry": "Ag", "relative_intensity": null, "raman_active": true, "kinetic_energy": "F 78%, Mg 22%"}, {"frequency_cm-1": 346, "symmetry": "B3g", "relative_intensity": null, "raman_active": true, "kinetic_energy": "F 96%"}, {"frequency_cm-1": 359, "symmetry": "B1u (∥ c)", "relative_intensity": 72, "raman_active": false, "kinetic_energy": "F 57%, Mg 42%", "motion": "stretches Mg–F"}, {"frequency_cm-1": 379, "symmetry": "B3g", "relative_intensity": null, "raman_active": true, "kinetic_energy": "Mg 57%, F 43%"}, {"frequency_cm-1": 384, "symmetry": "Ag", "relative_intensity": null, "raman_active": true, "kinetic_energy": "Mg 66%, F 33%"}, {"frequency_cm-1": 398, "symmetry": "Ag", "relative_intensity": null, "raman_active": true, "kinetic_energy": "Mg 56%, F 43%", "motion": "stretches Mg–F"}, {"frequency_cm-1": 399, "symmetry": "B1u (∥ c)", "relative_intensity": 0, "raman_active": false, "kinetic_energy": "F 65%, Mg 35%", "motion": "stretches Mg–F"}, {"frequency_cm-1": 404, "symmetry": "B2u (∥ b)", "relative_intensity": 74, "raman_active": false, "kinetic_energy": "F 64%, Mg 36%", "motion": "stretches Mg–F"}, {"frequency_cm-1": 445, "symmetry": "B3g", "relative_intensity": null, "raman_active": true, "kinetic_energy": "F 69%, Mg 31%", "motion": "stretches Mg–F"}, {"frequency_cm-1": 448, "symmetry": "Au", "relative_intensity": null, "raman_active": false, "kinetic_energy": "F 61%, Mg 39%", "motion": "stretches Mg–F"}, {"frequency_cm-1": 448, "symmetry": "B3u (∥ a)", "relative_intensity": 100, "raman_active": false, "kinetic_energy": "F 61%, Mg 39%", "motion": "stretches Mg–F"}, {"frequency_cm-1": 468, "symmetry": "B1u (∥ c)", "relative_intensity": 83, "raman_active": false, "kinetic_energy": "F 67%, Mg 33%", "motion": "stretches Mg–F"}, {"frequency_cm-1": 471, "symmetry": "Ag", "relative_intensity": null, "raman_active": true, "kinetic_energy": "F 74%, Mg 26%", "motion": "stretches Mg–F"}, {"frequency_cm-1": 504, "symmetry": "B2g", "relative_intensity": null, "raman_active": true, "kinetic_energy": "F 80%, Mg 20%", "motion": "stretches Mg–F"}, {"frequency_cm-1": 505, "symmetry": "B1g", "relative_intensity": null, "raman_active": true, "kinetic_energy": "F 80%, Mg 20%", "motion": "stretches Mg–F"}, {"frequency_cm-1": 506, "symmetry": "B3g", "relative_intensity": null, "raman_active": true, "kinetic_energy": "F 66%, Mg 33%", "motion": "stretches Mg–F"}, {"frequency_cm-1": 535, "symmetry": "B2u (∥ b)", "relative_intensity": 0, "raman_active": false, "kinetic_energy": "Mg 65%, F 35%", "motion": "stretches Mg–F"}]}, "structure": {"cell": {"a": 3.897, "b": 10.141, "c": 10.009}, "sites": [["Ag", "4c", 0, 0.0675, 0.25], ["Mg", "8f", 0, 0.357, 0.0604], ["F", "4c", 0, 0.308, 0.25], ["F", "8f", 0, 0.1759, 0.5348], ["F", "8f", 0, 0.4547, 0.6134]], "relaxed_in": "r²SCAN", "starting_structure": "a calculated one from the Alexandria database"}, "ground_state": {"method": "r²SCAN", "program": "dft", "energy_above_hull_meV_per_atom": 51, "magnetic_order": "none"}, "notes_on_the_results": {"notes": ["The second strongest line, at 468 cm⁻¹, is 83% as strong as the strongest, so a small error could make them change places.", "The Born charges, as means over directions and each element's atoms, are 1.31 for Ag, 2.05 for Mg and −1.08 for F. A line's dipole needn't follow from the mean Born charges, since their principal values run from 1.09 to 1.63 for Ag and from −1.30 to −0.77 for F."]}, "run_times": {"this_property": ["r²SCAN DFPT Γ-point phonons, permittivity and Born charges with their ground state (16 atoms, 80 k-points, further k-points of its own for the field's response): 40 s on 16 vCPUs (AMD EPYC)."]}}